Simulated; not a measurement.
{"material": "amorphous Al₆₄Si₃₆ oxynitride with 47% N", "family": "silicate glasses and oxynitrides", "design": {"base": "Al", "second": "Si", "second_percent": 36, "third": null, "third_percent": 0, "fourth": null, "fourth_percent": 0, "nitrogen": 47}, "nominal_atomic_percent": {"Al": 27.11, "N": 27.09, "O": 30.55, "Si": 15.25}, "method": "The learned potential PET-MAD-S 1.6 cooled 6 melts of about 98 atoms (starting temperature 3800 to 4200 K) at 83 to 93 K/ps, with its pressure corrected to DFT's, to 45% of their starting temperature, and then to 300 K in a few ps. r²SCAN+rVV10 then relaxed each glass's atoms and volume at 0 K. Springs kept the hot anions from pairing. So fast a quench leaves more disorder than a real glass has, and the composition may really crystallise or unmix. VASP then calculated the cells in r²SCAN+rVV10 at one k-point, without spin. A cell counts as relaxed if no force is over 0.15 eV/Å. A learned potential proposes how the ions follow a strain or a field, and directions in which it slides are pinned. That can leave one cell's modulus a fifth too high. The moduli are Voigt's averages, an upper bound. Neighbours are counted within 1.32 times the cation's usual distance to its three nearest anions, and their means are over the cations. The mean bond length averages each kind of bond's median. The formation energy is from the elements' crystals and molecules, whose runs had their own cutoff and k-meshes, with no correction. The electrons' responses are plain r²SCAN's. The spectrum is of independent electrons on a finer mesh, with the empty bands raised by HSE06's shift. Tauc's line is fitted where α is 30,000 to 200,000 per cm, and no gap is given where it ends well below the cells' lowest transitions. The index is at 633 nm, from ε∞ in a finite field, with that spectrum's dispersion.", "check_against_measurements": {"summary": "Against measurements on dense films and bulk glasses of oxides and oxynitrides, this method's mean error, and its root-mean-square error in a change, were: density 1% low and 5% (45 cases); Young's modulus 18% low and 21% (29 cases); index 1% high and 3% (34 cases); dielectric constant κ 3% low and 37% (76 cases); Tauc gap 13% low and 23% (31 cases, and 1 with no value). Over amorphous materials of all sorts, they were 1% high and 2% for 50 bond lengths, and 1% high and 13% for 53 coordination numbers. No formation energy or thermal conductivity was compared.", "properties": {"density": {"bar": "met", "least_change_taken_as_resolved": "12%"}, "Young's modulus": {"bar": "missed, with an error in a change of 21% (23% among films), against a bar of 11% and 64% for predicting no change", "least_change_taken_as_resolved": "26%"}, "refractive index": {"bar": "missed, with an error in a change of 4.1% among films, against a bar of 3.5% and 19% for predicting no change", "least_change_taken_as_resolved": "7%"}, "dielectric constant κ": {"bar": "missed, with an error in a change of 37% (45% among films), against a bar of 15% and 90% for predicting no change", "least_change_taken_as_resolved": "45%"}, "Tauc gap": {"bar": "missed, with an error in a change of 23%, against a bar of 9% and 39% for predicting no change", "least_change_taken_as_resolved": "26%"}, "mean bond length": {"bar": "missed, with an error in a change of 2.7% among films, against a bar of 2% and 22% for predicting no change", "least_change_taken_as_resolved": "4%"}, "mean coordination number": {"bar": "missed, with an error in a change of 13% (15% among films), against a bar of 10% and 69% for predicting no change", "least_change_taken_as_resolved": "17%"}}}, "density_g_per_cm3": {"mean": 3.059, "standard_error": 0.027, "cells": 6}, "youngs_modulus_gpa": {"mean": 186.336, "standard_error": 5.014, "cells": 6}, "refractive_index": {"mean": 1.844, "standard_error": 0.008, "cells": 4}, "static_dielectric_constant": {"mean": 8.687, "standard_error": 0.221, "cells": 4}, "tauc_gap_ev": {"mean": 4.959, "standard_error": 0.06, "cells": 4}, "mean_coordination": {"mean": 4.284, "standard_error": 0.051, "cells": 6}, "mean_bond_length_angstrom": {"mean": 1.807, "standard_error": 0.005, "cells": 6}, "formation_energy_ev_per_atom": {"mean": -2.179, "standard_error": 0.007, "cells": 6}, "reuss_lower_bound_on_youngs_modulus_gpa": 177.679, "neighbours": {"Al": {"N": {"number": 2.144, "median_distance_angstrom": 1.906}, "O": {"number": 2.294, "median_distance_angstrom": 1.823}}, "N": {"Al": {"number": 2.144, "median_distance_angstrom": 1.906}, "Si": {"number": 1.4, "median_distance_angstrom": 1.719}}, "O": {"Al": {"number": 2.039, "median_distance_angstrom": 1.823}, "Si": {"number": 0.761, "median_distance_angstrom": 1.662}}, "Si": {"N": {"number": 2.489, "median_distance_angstrom": 1.719}, "O": {"number": 1.522, "median_distance_angstrom": 1.662}}}, "spectrum": {"note": "Near and below the gap it includes the defect states that so fast a quench leaves.", "photon_energy_ev": [4.0, 4.5, 5.0, 5.5, 6.0, 6.5, 7.0, 7.5, 8.0], "epsilon_2": [0.001, 0.011, 0.058, 0.152, 0.352, 0.596, 1.105, 1.505, 1.978]}, "notes_on_the_results": {"remarks": ["HSE06's highest filled and lowest empty levels at Γ, which may be a defect's, lie 4.35, 4.40, 4.20, 4.11 eV apart in the cells. It puts the six levels on each side of the gap 0.91 eV further apart, on average, than r²SCAN does.", "Tauc's line is fitted to the cells' mean r²SCAN spectrum of independent electrons, raised by that much, where α is 30,000 to 200,000 cm⁻¹. α first reaches 10,000 cm⁻¹ at 5.10 eV and 100,000 cm⁻¹ at 6.60 eV.", "The cells' own indices are 1.837, 1.852, 1.862, 1.823, and those cells' mean density is 3.038 g/cm³."]}, "run_times": ["melt and quench on the learned potential PET-MAD-S 1.6 (with VASP's single points, to correct its pressure), 6 runs (97 to 99 atoms): 4,805 to 7,198 s each on 4 vCPUs (AMD EPYC).", "r²SCAN+rVV10 relaxation in VASP, 6 runs (97 to 99 atoms): 236 to 407 s each on 16 vCPUs (AMD EPYC, Intel Xeon).", "r²SCAN response to a field in VASP, 4 runs (97 to 99 atoms): 511 to 791 s each on 16 vCPUs (AMD EPYC, Intel Xeon).", "r²SCAN+rVV10 force constants in VASP, 4 runs (97 to 99 atoms): 330 to 477 s each on 16 vCPUs (AMD EPYC, Intel Xeon).", "r²SCAN+rVV10 elastic constants in VASP, 6 runs (97 to 99 atoms): 501 to 1,346 s each on 16 vCPUs (AMD EPYC, Intel Xeon).", "HSE06 levels in VASP, 4 runs (97 to 99 atoms): 76 to 128 s each on 16 vCPUs (AMD EPYC).", "r²SCAN optical spectrum in VASP, 4 runs (97 to 99 atoms): 326 to 421 s each on 16 vCPUs (AMD EPYC)."]}